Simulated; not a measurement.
{"formula": "TiNb3Ru4", "space_group": "P4/mmm", "property": "Mössbauer parameters", "of": {"nucleus": "99Ru"}, "method": {"name": "r²SCAN", "program": "dft", "known_error": "In our tests its isomer shifts missed 11 measured ones by 0.06 mm/s on average, of a range of 1.9."}, "notes": ["The parameters are for atoms at rest. Velocities are for the γ ray of 89.4 keV. The coupling is eQVzz, for the excited level's tabulated quadrupole moment Q of +231 mb (Stone, IAEA, INDC(NDS)-0833, 2021). A site's number counts its element's sites in the structure's order.", "The hyperfine field rests on the calculated magnetic order, leaves out its orbital and dipolar parts, which can be as large, and isn't given as a value. In our tests on two oxides, with parallel spins, it was 0.9 and 2.9 times the measured one.", "The isomer shift is against Ru metal, from the density at the nucleus by a straight line that is fitted to the measured shifts of 11 sites. Four of those are complex ions, which we calculated in salts of our own choice. We haven't compared this nucleus's calculated couplings with measured ones.", "The gradients are those of the magnetic state, whose order, uneven filling of the orbitals or slight distortion can give a site a gradient or an asymmetry that the structure's symmetry forbids."], "caution": "The crystal's structure or ground state is in some doubt; see the notes after the results.", "structure": {"cell": {"a": 3.069, "c": 13.157}, "sites": [["Ti", "1a", 0, 0, 0], ["Nb", "1b", 0, 0, 0.5], ["Nb", "2g", 0, 0, 0.2428], ["Ru", "2h", 0.5, 0.5, 0.1154], ["Ru", "2h", 0.5, 0.5, 0.3596]], "relaxed_in": "r²SCAN", "starting_structure": "a calculated one from the Alexandria database"}, "values": {"sites": {"Ru1": {"isomer_shift_mm_per_s": 0.04, "quadrupole_coupling_mm_per_s": 0.14, "Vzz_1e21_V_per_m2": 1.8, "asymmetry": 0, "Vzz_axis": "along c", "contact_hyperfine_field_T": null}, "Ru2": {"isomer_shift_mm_per_s": 0.03, "quadrupole_coupling_mm_per_s": -0.06, "Vzz_1e21_V_per_m2": -0.81, "asymmetry": 0, "Vzz_axis": "along c", "contact_hyperfine_field_T": null}}, "mean_isomer_shift_mm_per_s": 0.04}, "ground_state": {"method": "r²SCAN", "program": "dft", "energy_above_hull_meV_per_atom": 52, "magnetic_order": "antiferromagnetic", "kind_of_order_is_decided_in_this_method": false}, "notes_on_the_results": {"notes": ["At Ru1 the calculation gives a contact hyperfine field of size 2.3 T.", "At Ru2 the calculation gives a contact hyperfine field of size 1.3 T.", "By Löwdin's projections, Ru1's d orbitals hold 7.36 electrons, and dxy + dx²−y² − (dxz + dyz)/2 − dz² is 0.00, with z along the axis of Vzz; Ru2's d orbitals hold 7.30 electrons, and dxy + dx²−y² − (dxz + dyz)/2 − dz² is −0.08, with z along the axis of Vzz. These counts move charge from anions to cations, so they compare only between sites with like neighbours, and to about 0.03 electron. A positive imbalance makes Vzz more positive, but uneven p orbitals, which aren't counted, often outweigh it.", "The remaining notes are on the crystal's structure and ground state.", "The magnetic order is undecided, since the lowest states are too close to rank with confidence. DFT often gives a metal weak moments that the real one lacks, so this one's may not be real."]}, "run_times": {"this_property": ["r²SCAN single point with electric field gradients, 2 runs (16 atoms, spin-polarised): 61 s (392 k-points) and 89 s (900 k-points) on 16 vCPUs (AMD EPYC).", "r²SCAN single point (16 atoms, 392 k-points, spin-polarised): 57 s on 16 vCPUs (AMD EPYC).", "Together these used 55 vCPU-minutes."]}}